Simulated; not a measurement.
{"film": "amorphous In–Ga–Zn oxide (In:Ga:Zn = 1:3:6)", "defect": "one H in an oxygen vacancy", "method": "Plane-wave PAW DFT in VASP 6.6.1, with the potentials In_d, Ga_d_GW, Zn, O and H, at 450 eV, in a periodic amorphous cell of about 72 metal atoms, made self-consistent at the one k-point (¼, ¼, ¼). Each run begins with a rough one in PBEsol, which in a charged cell gives a BRMIX warning, as it starts from neutral atoms. Every run is a single point at a structure that r²SCAN relaxed in our DFT code, in a cell that a learned potential had quenched. A defect's structure is a minimum from a search about one site. It needn't be the lowest there, nor its charge the stable one. The cell has one defect for about 100 O, and a uniform background cancels any charge. Its O are matched to the perfect film's by the least movement, which also names any vacant site, and a distance from the defect is from the nearest of that site and its H. r²SCAN and LAK are meta-GGAs, and HSE06 is a screened hybrid. A hyperfine coupling, as ESR or ENDOR sees it, is between the cell's one unpaired electron and a nucleus, with the atoms at rest, scalar relativity and no spin–orbit coupling. It has an isotropic (Fermi contact) part and a dipolar one, and its principal values include both. The core's polarisation is included for O, and left out for the metals. The nuclear g-factors are 5.586 for ¹H, −0.758 for ¹⁷O, 1.231 for ¹¹⁵In, 1.344 for ⁶⁹Ga and 0.350 for ⁶⁷Zn, from PySCF's table. An atom's spin is that within its own sphere, so the atoms' spins add up to less than one, and H's small sphere holds only about 37% of a neutral H atom's. The spread is the share of the atoms over which the spin lies, by the participation ratio of their spins' sizes. The pattern's standard deviation is that in field of all the ESR lines together, resolved splittings included, from the couplings of all the cell's In, Ga and H, taken as those isotopes, over all directions, at a g of 2 and in a much greater field. It isn't one line's width, and where one nucleus gives most of it, ESR may see separate lines. In, Ga and Zn count as bonded to O within 2.65, 2.35 and 2.5 Å, and to H within 2.45, 2.2 and 2.25, and H to O within 1.3.", "film's_making": "The film is modelled by 8 cubic, periodic and stoichiometric cells of 154 atoms, with no surface and no hydrogen of their own. A learned potential cooled each from a melt, at 10 K/ps from 1,900 to 700 K, at no pressure. r²SCAN relaxed the cells to zero pressure, though a cube keeps a shear stress of about 1 GPa, and aged them: it put a vacancy (neutral, and +2) or a proton at each O, or a hydride beside each metal atom, relaxed, undid that and relaxed again, and kept any form that was over 0.04 eV lower with no O–O or metal–metal bond. A wider search can still find lower ones. A sputtered or ALD film isn't made so, and its structure may differ.", "known_errors": "Such a form is almost never the stable one, and many sites have none. Of about 2,100, 99% lay over the mean of the two neighbouring charges in HSE06, and a neutral H atom by 1.7 to 3.2 eV. In eight small radicals in r²SCAN, each element's largest principal values were on average within 3% of those of PySCF with all electrons. In another, whose spin lies in a p orbital of O, r²SCAN's isotropic part there was 50% too large, and HSE06's 4%. At a Zn with spin in its d shell, the core's term that is left out can exceed the isotropic coupling. In six defects' cells in r²SCAN, four k-points moved the largest isotropic coupling by at most 3%, though in three the gap closed, so a larger cell, which wasn't tried, might not hold the electron so. LAK's and HSE06's values are at r²SCAN's structure, and would differ at their own. No second code has repeated a film.", "lab_check": "Against the largest principal values at ten nuclei, of interstitial Zn in ZnSe, H in CaF₂, muonium in MgO and the radicals ZnH, GaO and InO, HSE06's median miss was 5%, with eight within 30%, which passes our bars of 15% and three quarters. r²SCAN's was 5%, and LAK's 6%. But the only Ga and In among them, in GaO and InO, were 46 and 68% too small in HSE06, 30 and 44% in r²SCAN, and 10 and 12% in LAK. We found no measured coupling of a vacancy, or in a film.", "series": "Hyperfine couplings: single H atoms in oxygen vacancies in amorphous In–Ga–Zn oxide (In:Ga:Zn = 1:3:6)", "cell": {"name": "cell 7, site 91", "atoms_with_no_defect": "In7 Ga21 Zn42 O84", "side_Å": 12.59, "film's_density_g/cm³": 5.44}, "charge": "0", "hydrogen_is": "H on metal", "metals_about_the_vacant_site_in_the_perfect_film": "Zn4", "atoms_within_4_Å_of_the_defect_or_described_below,_by_their_numbers_in_this_cell,_xyz_in_Å": "the vacant site: -0.33 -0.51 -0.18; H 153: 0.00 0.00 0.00; Zn 63: 0.30 0.67 -1.45; Zn 67: 0.89 0.30 1.41; Zn 48: 0.66 -2.34 -2.04; O 148: 1.85 -1.31 1.63; O 100: -0.65 2.41 -1.45; Zn 41: -3.20 -0.13 0.05; O 80: -0.59 0.21 -3.10; O 145: 2.24 -1.46 -1.58; O 99: -0.14 0.61 3.08; O 79: 2.18 1.80 1.40; O 111: -1.11 -2.52 -2.60; O 77: -3.19 -1.31 -1.53; O 129: 2.00 1.54 -2.10; In 0: -1.51 -1.02 2.97; O 83: -2.93 1.74 -0.22; Ga 11: -2.08 -0.92 -3.16; Zn 69: 2.93 -1.89 0.19; O 109: -3.21 -0.86 1.79; Zn 52: 2.91 1.99 -0.41; Zn 43: -1.67 3.20 -0.05; O 141: -0.34 3.56 1.43; Zn 68: -0.97 2.39 2.92; Ga 25: -3.31 -1.65 -6.29; Ga 17: 0.82 -5.27 3.09", "about_this_form": ["A wider search in r²SCAN has since found a lower form at this site and charge.", "In r²SCAN this form's highest filled level lies over the conduction edge or within 0.3 eV of it, so in a larger cell the band may take its electrons."], "electrons": "one more than O²⁻, OH⁻, H⁻ and H₂ need", "spin's_spread": {"r²SCAN": 0.035, "LAK": 0.034, "HSE06": 0.027}, "atom_with_the_most_spin_in_its_sphere": {"r²SCAN": "In 0", "LAK": "In 0", "HSE06": "In 0"}, "nuclei,_which_are_any_H_and_the_atoms_with_the_most_spin_or_contact_density": [{"nucleus": "¹H of atom 153", "neighbours_(and_how_many_O_each_metal_has)": "Zn at 1.63 Å (3 O), Zn at 1.70 Å (3 O); nearest O at 2.79 and 2.89 Å", "spin_in_s,_p_and_d": {"r²SCAN": "0.004 0.000 0.000", "LAK": "0.004 0.000 0.000", "HSE06": "0.003 0.000 0.000"}, "isotropic_coupling_MHz": {"r²SCAN": 16.1, "LAK": 16.9, "HSE06": 11.9}, "principal_values_MHz": {"r²SCAN": [14.3, 14.5, 19.5], "LAK": [15.0, 15.3, 20.3], "HSE06": [9.8, 10.0, 15.7]}}, {"nucleus": "¹¹⁵In of atom 0", "neighbours": "O at 2.08, 2.10 and 2.14 Å; nearest metal Zn at 2.96 Å", "from_the_defect_Å": 3.41, "in_the_perfect_film": "O at 2.01, 2.03, 2.07 and 2.11 Å; nearest metal Zn at 2.96 Å", "moved_from_there_Å": 1.04, "spin_in_s,_p_and_d": {"r²SCAN": "0.200 0.055 0.001", "LAK": "0.211 0.058 -0.003", "HSE06": "0.239 0.053 0.005"}, "isotropic_coupling_MHz": {"r²SCAN": 6538, "LAK": 6799, "HSE06": 7011}, "principal_values_MHz": {"r²SCAN": [6476, 6479, 6657], "LAK": [6727, 6732, 6939], "HSE06": [6942, 6947, 7142]}}, {"nucleus": "¹⁷O of atom 99", "neighbours_(and_how_many_O_each_metal_has)": "Zn at 1.97 Å (4 O), Zn at 1.98 Å (3 O), Zn at 2.03 Å (4 O), In at 2.14 Å (3 O)", "from_the_defect_Å": 3.14, "in_the_perfect_film": "Zn at 1.96 Å (4 O), Zn at 2.02 Å (4 O), Zn at 2.02 Å (4 O), In at 2.11 Å (4 O)", "moved_from_there_Å": 0.14, "spin_in_s,_p_and_d": {"r²SCAN": "0.013 0.079 0.000", "LAK": "0.013 0.084 0.000", "HSE06": "0.015 0.082 0.000"}, "isotropic_coupling_MHz": {"r²SCAN": -123, "LAK": -121, "HSE06": -133}, "principal_values_MHz": {"r²SCAN": [-107, -107, -154], "LAK": [-106, -106, -150], "HSE06": [-116, -117, -167]}}, {"nucleus": "¹⁷O of atom 109", "neighbours_(and_how_many_O_each_metal_has)": "Ga at 1.83 Å (4 O), Zn at 1.89 Å (4 O), In at 2.08 Å (3 O)", "from_the_defect_Å": 3.51, "in_the_perfect_film": "Ga at 1.81 Å (4 O), Zn at 1.97 Å (4 O), In at 2.07 Å (4 O)", "moved_from_there_Å": 0.4, "spin_in_s,_p_and_d": {"r²SCAN": "0.011 0.057 0.000", "LAK": "0.010 0.064 0.000", "HSE06": "0.012 0.059 0.000"}, "isotropic_coupling_MHz": {"r²SCAN": -97, "LAK": -98, "HSE06": -103}, "principal_values_MHz": {"r²SCAN": [-86, -86, -120], "LAK": [-86, -87, -121], "HSE06": [-91, -91, -128]}}, {"nucleus": "⁶⁹Ga of atom 25", "neighbours": "O at 1.80, 1.82, 1.85 and 1.90 Å; nearest metal Zn at 3.13 Å", "from_the_defect_Å": 6.89, "in_the_perfect_film": "O at 1.80, 1.81, 1.85 and 1.88 Å; nearest metal Zn at 3.17 Å", "moved_from_there_Å": 0.09, "spin_in_s,_p_and_d": {"r²SCAN": "0.007 0.007 0.001", "LAK": "0.006 0.007 0.001", "HSE06": "0.007 0.007 0.001"}, "isotropic_coupling_MHz": {"r²SCAN": 132, "LAK": 119, "HSE06": 126}, "principal_values_MHz": {"r²SCAN": [128, 128, 142], "LAK": [114, 115, 129], "HSE06": [121, 121, 136]}}, {"nucleus": "⁶⁹Ga of atom 17", "neighbours": "O at 1.83, 1.85, 1.87 and 1.97 Å; nearest metal In at 3.00 Å", "from_the_defect_Å": 5.9, "in_the_perfect_film": "O at 1.82, 1.85, 1.85 and 1.94 Å; nearest metal In at 2.99 Å", "moved_from_there_Å": 0.11, "spin_in_s,_p_and_d": {"r²SCAN": "0.004 0.003 0.001", "LAK": "0.004 0.003 0.001", "HSE06": "0.003 0.003 0.001"}, "isotropic_coupling_MHz": {"r²SCAN": 71.2, "LAK": 68.5, "HSE06": 62.7}, "principal_values_MHz": {"r²SCAN": [68.9, 69.1, 75.7], "LAK": [65.8, 66.1, 73.6], "HSE06": [60.3, 60.5, 67.3]}}, {"nucleus": "⁶⁷Zn of atom 68", "neighbours": "O at 1.89, 1.95, 1.97 and 2.00 Å; nearest metal Ga at 3.10 Å", "from_the_defect_Å": 3.9, "in_the_perfect_film": "O at 1.93, 1.95, 1.96 and 2.02 Å; nearest metal In at 2.96 Å", "moved_from_there_Å": 0.09, "spin_in_s,_p_and_d": {"r²SCAN": "0.004 0.003 0.001", "LAK": "0.003 0.003 0.001", "HSE06": "0.003 0.003 0.001"}, "isotropic_coupling_MHz": {"r²SCAN": 16.5, "LAK": 14.3, "HSE06": 14.8}, "principal_values_MHz": {"r²SCAN": [15.5, 15.8, 18.0], "LAK": [13.4, 13.7, 15.8], "HSE06": [14.0, 14.3, 16.3]}}], "ESR_pattern's_standard_deviation_mT": {"whole": {"r²SCAN": 670.9, "LAK": 697.8, "HSE06": 719.4}, "without_the_nucleus_that_adds_most": {"r²SCAN": 8.4, "LAK": 6.7, "HSE06": 6.9}}, "run_times": ["r²SCAN single point with spin, and hyperfine couplings, in VASP (154 atoms): 1,119 s on 16 vCPUs (AMD EPYC).", "LAK single point with spin, and hyperfine couplings, in VASP (154 atoms): 1,709 s on 16 vCPUs (AMD EPYC).", "HSE06 single point with spin, and hyperfine couplings, in VASP (154 atoms): 2,976 s on 32 vCPUs (Intel Xeon)."]}